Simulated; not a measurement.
{"formula": "CuCoO2", "space_group": "R-3m", "property": "band gap", "method": {"name": "HSE06, without phonons or spin–orbit coupling, but for the values that name the coupling", "program": "dft", "known_error": "In our tests on eight compounds of Cr, Fe, Co or Ni without moments, HSE06's gap was always wider than the measured one, by 0.5 to 2.3 eV, about as much as it lay above plain r²SCAN's."}, "notes": ["If this gap lies between the filled and the empty d levels of Co, HSE06 may overstate it, since in pyrite it sets such levels over 1 eV farther apart than GW does (Zhang and Jiang, 2021, Front. Chem. 9, 747972).", "HSE06's band edges were sought on its k-mesh, at points where the ground state's bands lie at or near their edges, and where its own levels pointed to a narrower gap. So a place that symmetry doesn't fix is usually taken from those bands, and is only rough.", "Coordinates of k are in the reciprocal axes of the conventional cell."], "values": {"band_gap_eV": 2.43, "gap_type": "indirect", "valence_top_at": "near k = (0.3, 0.3, 1.5)", "conduction_bottom_at": "near k = (0, 0.32, 0.94)", "least_direct_gap_eV": 3.21, "least_direct_gap_at": "near k = (0.01, 0.4, 0.93)", "band_gap_with_spin_orbit_eV": 2.42}, "structure": {"cell": {"a": 2.837, "c": 16.887}, "sites": [["Cu", "3a", 0, 0, 0], ["Co", "3b", 0, 0, 0.5], ["O", "6c", 0, 0, 0.1088]], "relaxed_in": "r²SCAN+U (U = 2.3 eV on Co)", "starting_structure": "a guess, made by putting other elements into another crystal's structure, and relaxing or resizing it with learned potentials"}, "ground_state": {"method": "r²SCAN+U", "program": "dft", "energy_above_hull_meV_per_atom": 0, "band_gap_eV": 1.33, "magnetic_order": "none"}, "notes_on_the_results": {"notes": ["The gap with spin–orbit coupling is HSE06's, less the 0.01 eV that the coupling takes from the gap in r²SCAN on this structure.", "The remaining notes are on the crystal's structure and ground state.", "The crystal's relaxation began in space group C2/m with 4 atoms in the primitive cell, and ended within 0.03 Å of the higher symmetry of space group R-3m."]}, "run_times": {"this_property": ["HSE06 single point with band energies (4 atoms, 400 k-points, bands at 7 k-points): 12 s on 16 vCPUs (AMD EPYC).", "r²SCAN single point, 2 runs (4 atoms): 6 s (256 k-points) and 6 s (1,323 k-points) on 4 vCPUs (AMD EPYC).", "r²SCAN single point with band energies, 3 runs (4 atoms, 256 k-points): from 3 s (bands at 33 k-points) to 7 s (bands at 158 k-points) on 4 vCPUs (AMD EPYC), summing to 15 s.", "r²SCAN+SOC single point with band energies (4 atoms, 256 k-points, with a search for the band edges over many further k-points): 5 s on 4 vCPUs (AMD EPYC).", "Together these used 5.3 vCPU-minutes.", "Of these, the runs added for a hybrid functional (methods run: HSE06) used 3.2 vCPU-minutes.", "Of these, the runs added for a study of the band edges with spin–orbit coupling (methods run: r²SCAN, r²SCAN+SOC) used 2.1 vCPU-minutes.", "A calculation may also rest on runs that weren't added for it."]}}